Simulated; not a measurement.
{"formula": "Y3Pd4Zn4", "space_group": "Immm", "property": "plasma frequency and Fermi velocity", "method": {"name": "r²SCAN", "program": "Our DFT code and BoltzTraP2 26.3.1", "known_error": "In our tests on 28 metals, its plasma frequencies missed the measured ones by 13% in the median and were mostly too high, most of all in the magnets Fe and FeSn, at 1.7 and 2.6 times the measured."}, "notes": ["BoltzTraP2 interpolated the bands from 1151 irreducible k-points. The sums over the Fermi surface are at 300 K, without spin–orbit coupling. The plasma frequency is Drude's, unscreened. All electrons are taken to have one mean free path λ, which isn't calculated. Correlations that make electrons heavier are left out."], "structure": {"cell": {"a": 4.069, "b": 7.235, "c": 14.029}, "sites": [["Y", "2a", 0, 0, 0], ["Y", "4j", 0.5, 0, 0.3722], ["Pd", "4h", 0, 0.1935, 0.5], ["Pd", "4i", 0, 0, 0.2176], ["Zn", "8l", 0, 0.3059, 0.3272]], "relaxed_in": "r²SCAN", "starting_structure": "a calculated one from the Alexandria database"}, "values": {"plasma_frequency_eV": 3.86, "rms_fermi_velocity_1e5_m_per_s": 5.02, "resistivity_times_mean_free_path_1e-16_ohm_m2": 17.4, "lowest_plasma_frequency_eV": 3.22, "highest_plasma_frequency_eV": 4.78, "resistivity_times_mean_free_path_along_best_axis_1e-16_ohm_m2": 11.8, "resistivity_times_mean_free_path_along_worst_axis_1e-16_ohm_m2": 24.5}, "ground_state": {"method": "r²SCAN", "program": "our DFT code", "energy_above_hull_meV_per_atom": 31, "magnetic_order": "none"}, "repeats": [{"of": "a sum over the Fermi surface", "report": ["Fermi surface at 300 K, on the structure that our DFT code relaxed, by BoltzTraP2 on VASP's bands in r²SCAN without spin–orbit coupling.", "The plasma frequency is 4.78 eV along a, 3.39 along c and 3.22 along b, with a root mean square of 3.86. The root-mean-square velocity is 5.01 × 10⁵ m/s. On its own k-mesh and at 300 K, this sum has 0.43 states per eV and atom at the Fermi level.", "With one mean free path for all electrons, the resistivity times that path is 11.8 × 10⁻¹⁶ Ω m² along a, 21.4 along c and 24.6 along b, with a harmonic mean of 17.4.", "Each run chooses its own uniform k-mesh, which here has 7,776 points, so part of any difference from another run may be the mesh's."], "run_times": {"this_calculation": ["BoltzTraP2, band interpolation and Boltzmann transport, 4 runs (11 atoms, 8 bands): from 5 s (77 irreducible k-points) to 12 s (1,151 irreducible k-points) on 4 vCPUs (AMD EPYC), summing to 28 s."]}}], "notes_on_the_results": {"notes": ["The plasma frequency is 4.78 eV along a, 3.38 along c and 3.22 along b, with a root mean square of 3.86. On their own k-mesh, these sums have 0.43 states per eV and atom at the Fermi level.", "The resistivity times λ is 11.8 × 10⁻¹⁶ Ω m² along a, 21.5 along c and 24.5 along b, with a harmonic mean of 17.4."]}, "run_times": {"this_property": ["Our DFT code, r²SCAN single point with band energies, 7 runs (11 atoms, 240 k-points): from 9 s (bands at 77 k-points) to 39 s (bands at 1,151 k-points) on 16 vCPUs (AMD EPYC), summing to 2.5 min.", "BoltzTraP2, band interpolation and Boltzmann transport, 4 runs (11 atoms, 8 bands): from 3 s (77 irreducible k-points) to 11 s (1,151 irreducible k-points) on 4 vCPUs (AMD EPYC), summing to 24 s.", "Together these used 41 vCPU-minutes."]}}